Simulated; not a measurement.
{"formula": "C22H24N4O4Zn", "space_group": "P-1", "property": "effective masses", "method": {"name": "r²SCAN+rVV10 without spin–orbit coupling or phonons, as the bare bands' conductivity masses, averaged over each edge's carriers at 300 K", "program": "The DFT code and BoltzTraP2 26.3.1"}, "notes": ["A carrier's mass is the harmonic mean over directions.", "The distance to the next band is the least at one k-point, among the states within 0.1 eV of the edge.", "A density-of-states mass gives the effective density of states at 300 K, and can lie under the conductivity mass where a band isn't parabolic.", "Values are capped at 50 mₑ. A heavier mass is only rough, and the interpolation's noise can make it far too light.", "Coordinates of k are in the reciprocal axes of the conventional cell.", "The remaining notes are on the crystal's structure and ground state.", "The gap in r²SCAN+rVV10 is typically 20 to 30% too narrow, by our tests."], "caution": "Some of these results are doubtful; see the notes after them.", "structure": {"cell": {"a": 6.21, "b": 9.044, "c": 10.099, "alpha": 86.32, "beta": 70.27, "gamma": 87.69}, "sites": [["N", "2i", 0.0613, 0.5457, 0.443], ["N", "2i", 0.2826, 0.1242, 0.8405], ["H", "2i", 0.0217, 0.3844, 0.2403], ["H", "2i", 0.1126, 0.1223, 0.6976], ["H", "2i", 0.2138, 0.0746, 0.3872], ["H", "2i", 0.2437, 0.2703, 0.3548], ["H", "2i", 0.224, 0.4714, 0.8382], ["H", "2i", 0.2478, 0.5165, 1.0012], ["H", "2i", 0.2711, 0.573, 0.5603], ["H", "2i", 0.2275, 0.7055, 0.1987], ["H", "2i", 0.4464, 0.145, 0.2459], ["H", "2i", 0.3962, 0.2796, 0.5138], ["H", "2i", 0.4569, 0.5768, 0.8433], ["H", "2i", 0.4796, 0.1365, 0.9685], ["Zn", "1a", 0, 0, 0], ["C", "2i", -0.0045, 0.713, 0.812], ["C", "2i", 0.1276, 0.1592, 0.2087], ["C", "2i", 0.1433, 0.701, 0.8919], ["C", "2i", 0.2357, 0.6003, 0.4625], ["C", "2i", 0.2655, 0.1644, 0.3057], ["C", "2i", 0.2622, 0.1629, 0.7149], ["C", "2i", 0.2736, 0.5571, 0.8928], ["C", "2i", 0.3698, 0.7402, 0.2273], ["C", "2i", 0.3925, 0.6979, 0.3573], ["C", "2i", 0.4197, 0.2504, 0.6138], ["C", "2i", 0.4647, 0.1712, 0.8674], ["O", "2i", 0.1344, 0.037, 0.1527], ["O", "2i", 0.1815, 0.802, 0.9617]], "relaxed_in": "r²SCAN+rVV10", "starting_structure": "a measured one from the Crystallography Open Database"}, "values": {"electron_mass_mₑ": 8.2, "electron_masses_by_direction_mₑ": {"at 10° from a": 3.5, "at 11° from [01−1]": 15, "at 13° from [1−1−1]": "over 50"}, "electron_density_of_states_mass_mₑ": 6.8, "effective_density_of_conduction_states_at_300_K_per_cm3": 4.5e+20, "conduction_bottom_at": "zone-boundary point k = (0.5, 0, 0)", "distance_to_the_next_conduction_band_eV": 1.15, "hole_mass_mₑ": "over 50", "hole_masses_by_direction_mₑ": {"at 5° from [1−10]": 26, "at 20° from c": "over 50", "at 32° from [11−1]": "over 50"}, "hole_density_of_states_mass_mₑ": 19, "effective_density_of_valence_states_at_300_K_per_cm3": 2e+21, "valence_top_at": "Γ", "distance_to_the_next_valence_band_eV": 0.16}, "ground_state": {"method": "r²SCAN+rVV10", "program": "dft", "energy_above_hull_meV_per_atom": 210, "magnetic_order": "none"}, "notes_on_the_results": {"notes": ["Electrons, whose edge lies at the zone-boundary point k = (0.5, 0, 0): 3.47 mₑ at 10° from a, 15.4 at 11° from [01−1] and 86 at 13° from [1−1−1], with a harmonic mean of 8.22. Their density-of-states mass, with all bands and valleys, is 6.81 mₑ. At the edge's own wavevector, the next band lies 1.24 eV higher. Among the states within 0.1 eV of the edge, that vertical distance falls to about 1.15 eV.", "Holes, whose edge lies at Γ: 26.2 mₑ at 5° from [1−10], 150 at 20° from c and 370 at 32° from [11−1], with a harmonic mean of 63. Their density-of-states mass, with all bands and valleys, is 18.5 mₑ. At the edge's own wavevector, the next band lies 0.22 eV lower. Among the states within 0.1 eV of the edge, that vertical distance falls to about 0.16 eV.", "HSE06 puts the valence top at zone-boundary point k = (0.5, 0, 0), so the holes' masses may differ from these.", "The remaining notes are on the crystal's structure and ground state.", "Its volume ends 6% smaller than in the measured structure from which it began. The calculation leaves out thermal and zero-point expansion."], "on_the_method": {"known_error": "We have no test on bands as narrow as its electrons' and holes', whose masses depend strongly on the functional, and whose real carriers often hop as small polarons."}}, "run_times": {"this_property": ["r²SCAN+rVV10 single point with band energies, 5 runs (55 atoms, 20 k-points): from 7 s (bands at 1 k-point) to 63 s (bands at 320 k-points) on 16 vCPUs (AMD EPYC), summing to 3.0 min.", "BoltzTraP2, band interpolation and Boltzmann transport (55 atoms, 4 bands, 222 irreducible k-points): 3 s on 4 vCPUs (AMD EPYC).", "Together these used 48 vCPU-minutes."]}}